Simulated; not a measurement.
{"formula": "Y4Ge2N", "space_group": "I4/mmm", "property": "plasma frequency and Fermi velocity", "method": {"name": "r²SCAN", "program": "The DFT code and BoltzTraP2 26.3.1", "known_error": "In our tests on 28 metals, its plasma frequencies missed the measured ones by 13% in the median and were mostly too high, most of all in the magnets Fe and FeSn, at 1.7 and 2.6 times the measured."}, "notes": ["BoltzTraP2 interpolated the bands from 302 irreducible k-points. The sums over the Fermi surface are at 300 K, without spin–orbit coupling. The plasma frequency is Drude's, unscreened. All electrons are taken to have one mean free path λ, which isn't calculated. Correlations that make electrons heavier are left out."], "structure": {"cell": {"a": 4.577, "c": 15.252}, "sites": [["Y", "4c", 0, 0.5, 0], ["Y", "4e", 0, 0, 0.1696], ["Ge", "4e", 0, 0, 0.3617], ["N", "2a", 0, 0, 0]], "relaxed_in": "r²SCAN", "starting_structure": "a calculated one from the Alexandria database"}, "values": {"plasma_frequency_eV": 2.52, "rms_fermi_velocity_1e5_m_per_s": 2.8, "resistivity_times_mean_free_path_1e-16_ohm_m2": 24.0, "lowest_plasma_frequency_eV": 2.41, "highest_plasma_frequency_eV": 2.57, "resistivity_times_mean_free_path_along_best_axis_1e-16_ohm_m2": 23.4, "resistivity_times_mean_free_path_along_worst_axis_1e-16_ohm_m2": 25.4}, "ground_state": {"method": "r²SCAN", "program": "dft", "energy_above_hull_meV_per_atom": 100, "magnetic_order": "none"}, "notes_on_the_results": {"notes": ["The plasma frequency is 2.57 eV in the ab plane and 2.41 along c, with a root mean square of 2.52. On their own k-mesh, these sums have 0.71 states per eV and atom at the Fermi level.", "The resistivity times λ is 23.4 × 10⁻¹⁶ Ω m² in the ab plane and 25.4 along c, with a harmonic mean of 24.0."]}, "run_times": {"this_property": ["r²SCAN single point with band energies, 4 runs (7 atoms, 288 k-points): from 7 s (bands at 60 k-points) to 31 s (bands at 320 k-points) on 4 vCPUs, summing to 72 s.", "r²SCAN single point with band energies (7 atoms, 288 k-points, bands at 302 k-points): 13 s on 16 vCPUs (AMD EPYC).", "BoltzTraP2, band interpolation and Boltzmann transport, 3 runs (7 atoms, 8 bands): from 3 s (60 irreducible k-points) to 3 s (302 irreducible k-points) on 4 vCPUs (Intel Xeon), summing to 9 s.", "Together these used 8.9 vCPU-minutes."]}}